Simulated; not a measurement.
{"formula": "MnTa4Se8", "space_group": "F-43m", "property": "altermagnetism and spin splitting", "method": {"name": "r²SCAN", "program": "dft", "known_error": "Its classing of a given order agreed with a second analysis for all 137 antiferromagnets in our tests, so it is as sure as the calculated order and structure."}, "notes": ["These values belong to the calculated collinear order, which may well not be the real one, and another order would have others.", "The values leave out spin–orbit coupling.", "The remaining notes are on the crystal's structure and ground state.", "r²SCAN can choose the wrong magnetic order, or give one to a crystal that really has none."], "caution": "The crystal's structure or ground state is in some doubt; see the notes after the results.", "structure": {"cell": {"a": 10.492}, "sites": [["Mn", "4a", 0, 0, 0], ["Ta", "16e", 0.3961, 0.3961, 0.3961], ["Se", "16e", 0.1368, 0.1368, 0.1368], ["Se", "16e", 0.634, 0.634, 0.634]], "relaxed_in": "r²SCAN", "starting_structure": "a calculated one from the Alexandria database"}, "values": {"is_altermagnet": false, "largest_spin_moment_within_a_sphere_μB": 4.19}, "ground_state": {"method": "r²SCAN", "program": "dft", "energy_above_hull_meV_per_atom": 55, "magnetic_order": "antiferromagnetic", "kind_of_order_is_decided_in_this_method": false}, "notes_on_the_results": {"notes": ["In the calculated order, spins are opposed in 2/3 of the Mn–Mn pairs at 7.42 Å and in none at 10.49 Å. The real crystal's pattern can be another.", "It isn't an altermagnet, since a translation takes one spin's atoms to the other's, which makes the two spins' bands the same at every k-point. None of the orders that were searched is one.", "The remaining notes are on the crystal's structure and ground state.", "The crystal lies 55 meV per atom above another structure of this formula, one built by analogy with a form of MnNb₄Se₈, in space group P6_3/mmc.", "The magnetic order is undecided, since the lowest states are too close to rank with confidence. The spins lie 7.4 Å or more apart and hardly couple, so they would be paramagnetic at all but the lowest temperatures.", "Without a U, the gap in r²SCAN of a compound with moments on an open d shell can be several times too narrow."]}}